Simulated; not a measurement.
{"material": "amorphous Co₇₉Zr₁₃Si₈", "nominal_atomic_percent": {"Co": 79.0, "Si": 8.0, "Zr": 13.0}, "how_its_cells_were_made": "The learned potential PET-OMat-S 1.0 cooled 4 melts of about 100 atoms (starting temperature 1900 to 2000 K) at 21 to 22 K/ps, with its pressure corrected to DFT's, to 45% of their starting temperature, and then to 300 K in a few ps. VASP, in r²SCAN at one k-point, with collinear spin from a ferromagnetic start, then relaxed each glass's atoms and volume at 0 K. So fast a quench leaves more disorder than a real glass has, and the composition may really crystallise or unmix.", "cell": "Number 1 of 4. One cell's values scatter about the glass's.", "atoms_in_the_cell": {"Co": 78, "Si": 8, "Zr": 13}, "structure": {"method": "A learned potential's quench, relaxed in r²SCAN by VASP.", "cubic_cell_side_angstrom": 10.702, "positions_angstrom": {"Co": [[1.11, 2.51, 4.34], [7.29, 4.11, 2.46], [4.01, 10.6, 9.69], [2.12, 4.52, 0.26], [0.06, 7.67, 9.2], [6.15, 9.38, 8.84], [2.52, 9.51, 4.61], [9.67, 6.62, 4.22], [7.84, 1.94, 3.37], [1.2, 4.06, 2.38], [8.22, 7.25, 6.14], [1.8, 8.44, 2.39], [1.22, 0.34, 5.67], [4.2, 6.09, 10.68], [5.99, 0.89, 8.06], [5.97, 7.53, 5.34], [7.56, 5.09, 6.85], [3.27, 3.85, 4.49], [2.02, 9.19, 9.6], [3.78, 7.69, 4.65], [6.25, 10.69, 2.47], [10.01, 2.44, 2.63], [9.62, 1.07, 4.94], [8.16, 6.57, 2.36], [3.77, 1.88, 8.21], [0.29, 6.53, 2.22], [1.58, 3.18, 8.63], [1.52, 6.88, 0.27], [4.46, 0.89, 1.28], [5.51, 8.75, 0.63], [9.78, 8.57, 2.63], [5.24, 5.04, 3.69], [5.53, 2.59, 3.4], [8.48, 6.52, 8.66], [1.58, 0.71, 8.3], [8.34, 10.38, 3.6], [7.97, 5.44, 0.35], [2.55, 2.07, 6.32], [5.31, 9.64, 4.45], [6.1, 4.2, 10.47], [6.77, 3.64, 5.04], [8.31, 8.73, 9.91], [8.24, 10.7, 8.69], [7.34, 5.82, 4.44], [9.99, 9.01, 5.24], [5.83, 3.44, 7.96], [6.45, 7.44, 7.7], [5.3, 5.65, 8.55], [7.98, 4.18, 8.97], [6.36, 1.0, 4.94], [7.69, 8.82, 1.52], [4.21, 8.1, 9.02], [0.28, 2.8, 0.45], [3.87, 3.94, 9.48], [2.6, 6.04, 5.75], [4.92, 2.47, 5.99], [5.8, 7.71, 2.94], [9.97, 1.98, 9.1], [9.45, 7.19, 0.47], [6.66, 2.1, 1.28], [8.66, 3.18, 0.49], [0.3, 9.02, 0.65], [9.99, 0.08, 7.12], [4.04, 9.23, 2.53], [3.55, 4.14, 7.14], [1.98, 1.96, 1.93], [2.5, 10.43, 1.16], [5.19, 2.04, 10.05], [0.15, 2.15, 6.75], [0.99, 5.21, 4.31], [2.74, 1.94, 10.36], [7.46, 2.02, 9.63], [6.48, 0.03, 10.64], [0.83, 0.67, 10.69], [6.51, 7.02, 10.13], [9.85, 4.1, 7.56], [5.23, 5.28, 6.05], [5.9, 5.9, 1.57]], "Si": [[7.88, 8.21, 4.02], [9.32, 8.58, 7.66], [10.46, 10.05, 9.25], [3.3, 8.25, 0.51], [9.61, 4.7, 2.01], [1.1, 7.59, 4.42], [1.33, 4.1, 6.35], [4.18, 7.3, 6.91]], "Zr": [[10.44, 5.0, 9.93], [9.48, 3.95, 4.79], [10.53, 6.33, 6.71], [3.11, 6.24, 2.59], [8.06, 2.19, 6.96], [7.41, 9.82, 6.25], [0.52, 10.7, 3.11], [8.96, 0.44, 0.86], [1.45, 8.79, 7.05], [2.39, 6.08, 8.61], [4.18, 3.54, 1.56], [4.15, 10.23, 6.84], [3.56, 1.03, 3.91]]}}, "density": {"method": "The volume that VASP's r²SCAN gave after the learned potential's quench.", "known_error": "Against 31 measured amorphous metals it was 3% high on average, and its root-mean-square error in a change was 9%.", "g_per_cm3": 8.14}}